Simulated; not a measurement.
{"formula": "RuSb2", "space_group": "Pnnm", "property": "sound speeds, the Debye temperature, and rough estimates of the thermal conductivity", "method": {"name": "Christoffel's equation for sound, starting from the crystal as relaxed in LDA", "program": "dft", "run_in": "LDA", "by_quantity": ["Debye temperature, longitudinal speed of sound, transverse speed of sound: LDA, from the elastic constants"], "in_general": "The elastic constants, from strained cells in the ground state's own method, give the speeds and the Debye temperature. Cahill's model gives the conductivity of a glass, and Slack's formula a rough one for the crystal, with no scattering calculated and the anharmonicity guessed from Poisson's ratio. In our test on 51 measured crystals, with r²SCAN's elastic constants, Slack's was typically off by a factor of 2.6, either way. The ground state's own program gives the stresses. Our own scripts fit the elastic constants to them, and apply the published formulas."}, "values": {"longitudinal_sound_speed_of_a_polycrystal_in_km/s": 5.25, "shear_sound_speed_of_a_polycrystal_in_km/s": 3.08, "Debye_mean_of_the_sound_speeds_in_km/s": 3.38, "highest_sound_speed_in_any_direction_in_km/s": 5.96, "lowest_sound_speed_in_any_direction_in_km/s": 2.31, "acoustic_impedance_of_a_polycrystal_in_MRayl": 48.6, "Debye_temperature_from_the_elastic_constants_in_K": 367, "least_lattice_thermal_conductivity_at_300_K_by_Cahill's_model_in_W/(m_K)": 0.77, "lattice_thermal_conductivity_at_300_K_by_Slack's_formula_in_W/(m_K)": null}, "structure": {"cell": {"a": 5.916, "b": 6.621, "c": 3.158}, "sites": [["Ru", "2a", 0, 0, 0], ["Sb", "4g", 0.1822, 0.3575, 0]], "relaxed_in": "LDA", "starting_structure": "a measured one from the Crystallography Open Database"}, "notes_on_the_results": {"notes": ["Sound, from the elastic constants by the DFT code's LDA: in a polycrystal 5.25 km/s lengthwise and 3.08 in shear, from a bulk modulus of 138 GPa, a shear modulus of 87.8 GPa and a density of 9.25 g/cm³. Its acoustic impedance is 48.6 MRayl.", "The three waves' speeds in km/s are 5.31, 3.72 and 3.27 along a; 5.84, 3.72 and 2.31 along b; 4.92, 3.27 and 2.31 along c. Over all directions they range from 2.31 to 5.96.", "Debye temperature: 367 K, from a mean speed of 3.38 km/s, which is over the single crystal's directions and weights the slowest waves most.", "Cahill's model gives 0.77 W/(m K) at 300 K for the conductivity that its lattice would have as a glass, which is roughly the least that it could have.", "In LDA it is a metal, whose electrons carry and scatter heat, so Slack's estimate is left out."]}, "run_times": {"this_calculation": ["LDA relaxation in a fixed cell for the elastic constants, 6 runs (6 atoms, 2,520 k-points): from 36 s (4 steps) to 2.0 min (5 steps) on 16 vCPUs, summing to 6.8 min."]}}